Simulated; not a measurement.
{"formula": "Ca4AlTi3Si4O19F", "space_group": "P-1", "property": "refractive index and optical absorption", "method": {"name": "r²SCAN by independent particles, moved to HSE06's gap, without excitons, local fields, phonons or spin–orbit coupling", "program": "dft", "known_error": "In our tests on 54 crystals with direct gaps over 1.2 eV, it missed the refractive index measured below the gap by 3% on average, while Abbe numbers were about a quarter too high, and absorption near the edge was often only half the measured."}, "notes": ["The onsets share the error of HSE06's gap. In our tests on 35 oxides of early transition metals to which it gave over 4 eV, HSE06's gap was always wider than the measured one, mostly an edge of absorption, by 1.0 eV on average.", "Coordinates of k are in the reciprocal axes of the conventional cell.", "The remaining notes are on the crystal's structure and ground state.", "In a wide-gap oxide of Ti, V, Nb, Ta, Mo or W, the gap in r²SCAN is typically 0 to 15% below the measured edge of absorption, by our tests."], "structure": {"cell": {"a": 5.418, "b": 7.016, "c": 19.793, "alpha": 89.07, "beta": 83.59, "gamma": 75.81}, "sites": [["Ca", "2i", 0.0874, 0.3293, 0.417], ["Ca", "2i", 0.1623, 0.4204, 0.8355], ["Ca", "2i", 0.3364, 0.0828, 0.6692], ["Ca", "2i", 0.4194, 0.1641, 0.0815], ["Al", "1a", 0, 0, 0], ["Al", "1c", 0, 0.5, 0], ["Ti", "1f", 0.5, 0, 0.5], ["Ti", "1h", 0.5, 0.5, 0.5], ["Ti", "2i", 0.2509, 0.2472, 0.2483], ["Ti", "2i", 0.2512, 0.7468, 0.2473], ["Si", "2i", 0.1019, 0.8289, 0.4193], ["Si", "2i", 0.1439, 0.9249, 0.8338], ["Si", "2i", 0.3508, 0.5818, 0.6717], ["Si", "2i", 0.3965, 0.6689, 0.0754], ["O", "2i", 0.0652, 0.2077, 0.1681], ["O", "2i", 0.0662, 0.7278, 0.6892], ["O", "2i", 0.0913, 0.1088, 0.7811], ["O", "2i", 0.0951, 0.7438, 0.3434], ["O", "2i", 0.1494, 0.0043, 0.9104], ["O", "2i", 0.158, 0.6448, 0.4718], ["O", "2i", 0.1611, 0.514, 0.2306], ["O", "2i", 0.1827, 0.0254, 0.563], ["O", "2i", 0.1861, 0.5358, 0.0736], ["O", "2i", 0.3097, 0.4631, 0.9423], ["O", "2i", 0.3122, 0.9608, 0.4206], ["O", "2i", 0.3278, 0.8617, 0.026], ["O", "2i", 0.3407, 0.9791, 0.265], ["O", "2i", 0.3445, 0.4968, 0.5958], ["O", "2i", 0.4025, 0.7497, 0.1523], ["O", "2i", 0.4068, 0.3978, 0.7241], ["O", "2i", 0.41, 0.2678, 0.4827], ["O", "2i", 0.4295, 0.7799, 0.8154], ["O", "2i", 0.4392, 0.2861, 0.3271], ["F", "2i", 0.0797, 0.2337, 0.018]], "relaxed_in": "r²SCAN", "starting_structure": "a calculated one from the Materials Project"}, "values": {"refractive_index_at_long_wavelengths": 1.87, "electronic_permittivity": 3.5, "refractive_index_at_589_nm": 1.91, "refractive_index_at_589_nm_by_polarisation": {"at 47° from c": 1.86, "at 43° from c": 1.87, "along b": 2.0}, "birefringence_at_long_wavelengths": 0.121, "birefringence_at_589_nm": 0.14, "abbe_number": 30, "onset_of_direct_absorption_at_1_per_μm_eV": 4.85, "onset_above_band_gap_eV": 0.08, "onset_of_direct_absorption_at_10_per_μm_eV": 5.03, "direct_absorption_at_589_nm_per_μm": 0, "efficiency_of_an_ideal_solar_cell_0.5_μm_thick_by_direct_absorption_percent": 0.0}, "ground_state": {"method": "r²SCAN", "program": "dft", "energy_above_hull_meV_per_atom": 3, "magnetic_order": "none"}, "notes_on_the_results": {"notes": ["Every transition is moved up by 1.22 eV, which makes the least direct gap 4.82 eV, as in HSE06. The band gap in HSE06 is 4.76 eV, and without phonons nothing is absorbed between the two. The calculated cell is nearly 4 copies of a smaller one, whose bands it folds together, so the least direct gap here may be an indirect gap of that smaller cell.", "The transition across r²SCAN's least direct gap, at a point near k = (0.06, 0, 0.39) in this cell's folded zone, is weak: its Kane energy 2|p|²/m is 0.13 eV, as a mean over polarisations. Several states lie at each end, and the Kane energy is summed over those at one end. The first transition at that point whose mean Kane energy is 1 eV or more lies 0.32 eV higher.", "Some polarisation reaches 1 per μm at 4.82 eV, and at 4.99 eV all of them do, a spread of 0.17 eV. The first polarisation lies at 5° from b and the last at 38° from a, 90° apart.", "Up to 12 eV, the mean ε₂, smoothed by 0.1 eV, has peaks of 4.4 at 5.7 eV and 3.5 at 10.8 eV."]}, "run_times": {"this_property": ["HSE06 single point with band energies (64 atoms, 12 k-points, bands at 8 k-points): 84 s on 32 vCPUs (AMD EPYC).", "r²SCAN single point with independent-particle optics (64 atoms, 30 k-points, 453 bands, k·p interpolation between the k-points): 2.3 min on 16 vCPUs (AMD EPYC).", "r²SCAN single point with independent-particle optics (64 atoms, 30 k-points, 1 k-point for the optics, 171 empty bands): 64 s on 16 vCPUs (AMD EPYC).", "Together these used 99 vCPU-minutes."]}}